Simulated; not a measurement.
{"formula": "Zr4Pd2N", "space_group": "Fd-3m", "property": "Raman spectrum", "method": {"name": "harmonic modes at Γ, from force constants by perturbation theory in r²SCAN", "program": "The DFT code, with our own scripts for the modes and their symmetries", "known_error": "In our tests on 8 metals, half of 23 measured Raman lines were met within 2.1%, but three were 13 to 15% off."}, "notes": ["The lines' areas aren't calculated.", "The k-points can move a metal's low modes far: in our tests a denser mesh raised one by half in one metal, and made a large imaginary one real in another."], "caution": "Some of these results are doubtful; see the notes after them.", "structure": {"origin_choice": 2, "cell": {"a": 12.487}, "sites": [["Zr", "16c", 0, 0, 0], ["Zr", "48f", 0.4441, 0.125, 0.125], ["Pd", "32e", 0.2152, 0.2152, 0.2152], ["N", "16d", 0.5, 0.5, 0.5]], "relaxed_in": "r²SCAN", "starting_structure": "a calculated one from the Materials Project"}, "values": {"lines_allowed_by_symmetry": 9, "strongest_line_cm-1": null, "strongest_line_percent_of_area": null, "strongest_line_efficiency_1e-9_per_cm_per_sr": null, "total_efficiency_1e-9_per_cm_per_sr": null, "lines": [{"frequency_cm-1": 88, "symmetry": "T2g", "kinetic_energy_and_motion": "Pd 90%"}, {"frequency_cm-1": 122, "symmetry": "A1g", "kinetic_energy_and_motion": "Pd 98%"}, {"frequency_cm-1": 125, "symmetry": "Eg", "kinetic_energy_and_motion": "Pd 83%, Zr 17%"}, {"frequency_cm-1": 133, "symmetry": "T2g", "kinetic_energy_and_motion": "Pd 92%"}, {"frequency_cm-1": 150, "symmetry": "Eg", "kinetic_energy_and_motion": "Zr 83%, Pd 17%"}, {"frequency_cm-1": 151, "symmetry": "T2g", "kinetic_energy_and_motion": "Zr 86%"}, {"frequency_cm-1": 219, "symmetry": "A1g", "kinetic_energy_and_motion": "Zr 98%"}, {"frequency_cm-1": 221, "symmetry": "T2g", "kinetic_energy_and_motion": "Zr 98%"}, {"frequency_cm-1": 233, "symmetry": "T2g", "kinetic_energy_and_motion": "Zr 99%"}], "optical_modes_by_where_symmetry_allows_them": {"Raman": "2A1g + 2Eg + 5T2g", "infrared": "8T1u", "neither Raman nor infrared": "4A2u + 4Eu + 3T1g + 5T2u"}}, "ground_state": {"method": "r²SCAN", "program": "dft", "energy_above_hull_meV_per_atom": 0, "magnetic_order": "none"}, "notes_on_the_results": {"notes": ["In r²SCAN the crystal has no gap, so any laser would be in resonance.", "A separate calculation of its harmonic spectrum, by frozen waves, found no imaginary mode at its own wavevectors."]}, "run_times": {"this_property": ["r²SCAN DFPT Γ-point phonons with their ground state (28 atoms, 6×6×6 k-mesh): 1.7 h on 16 vCPUs (Intel Xeon)."]}}